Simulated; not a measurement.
{"film": "amorphous InGaZnO₄", "defect": "an oxygen vacancy", "method": "Plane-wave PAW DFT in VASP 6.6.1, with the potentials In_d, Ga_d_GW, Zn, O and H, at 450 eV, in a periodic amorphous cell of about 72 metal atoms, made self-consistent at the one k-point (¼, ¼, ¼). Each run begins with a rough one in PBEsol, which in a charged cell gives a BRMIX warning, as it starts from neutral atoms. Every run is a single point at a structure that r²SCAN relaxed in our DFT code, in a cell that a learned potential had quenched. A defect's structure is a minimum from a search about one site. It needn't be the lowest there, nor its charge the stable one. The cell has one defect for about 100 O, and a uniform background cancels any charge. Its O are matched to the perfect film's by the least movement, which also names any vacant site, and a distance from the defect is from the nearest of that site and its H. r²SCAN and LAK are meta-GGAs, and HSE06 is a screened hybrid. A quadrupole coupling, as NMR sees it, is C_Q = eQV_zz/h, where V_zz is the largest principal value in size of the electric field gradient at the nucleus, with the atoms at rest and no spin. η is that tensor's asymmetry, from 0 to 1, and near 1 the sign of C_Q means little. Q is 2.85783 for ²H, −25.58 for ¹⁷O, 772 for ¹¹⁵In, 107 for ⁷¹Ga and 122 for ⁶⁷Zn, in mb (Pyykkö, Mol. Phys. 116, 1328, 2018), the last good to 8%. The cores are frozen, so their polarisation is left out. The atoms described are any H, any hydroxyl's O, the nearest metal to any H on metal and, where electrons are trapped, the nearby metal or pair of metals whose spheres gain most s electrons in r²SCAN. Beside an H, those must also match the metals that hold the electrons in our DFT code. If that leaves no O or no metal, the most changed one is added, which is that within 4 Å whose 1s level the defect moves most, up or down. In, Ga and Zn count as bonded to O within 2.65, 2.35 and 2.5 Å, and to H within 2.45, 2.2 and 2.25, and H to O within 1.3.", "film's_making": "The film is modelled by 8 cubic, periodic and stoichiometric cells of 168 atoms, with no surface and no hydrogen of their own. A learned potential cooled each from a melt, at 10 K/ps from 1,900 to 700 K, at no pressure. r²SCAN relaxed the cells to zero pressure, though a cube keeps a shear stress of about 1 GPa, and aged them: it put a vacancy (neutral, and +2) or a proton at each O, or a hydride beside each metal atom, relaxed, undid that and relaxed again, and kept any form that was over 0.04 eV lower with no O–O or metal–metal bond. A wider search can still find lower ones. A sputtered or ALD film isn't made so, and its structure may differ.", "known_errors": "Against PySCF's r²SCAN with all electrons in 11 small molecules, the gradients at In, Ga and Zn were on average 10 to 12% too small with the usual potentials, and 2 to 4% with semicore ones, which free the next s and p shells. With either they were about 4% too small at O, and 3% too large at H. In four cells of amorphous InGaZnO₄, semicore potentials raised In's by 10%, Ga's by 9% and Zn's by 4%. No value here is corrected for that. In five defects' cells with the usual potentials, a cutoff of 600 eV or four k-points moved an element's in r²SCAN by under 1% on average. No larger cell was tried, and no second code has repeated a film.", "lab_check": "Against seven measured couplings of Zn, Ga and O in crystalline oxides and hydroxides, r²SCAN's median miss was 20%, which misses our bar of 15%, LAK's 20% and HSE06's 18%. r²SCAN's were 20 to 26% too small at three Ga, 43% at the one Zn, and up to 17% too large at three O. With semicore potentials, which we tried afterwards, its median miss was 18%. We found none at In or H, or in a film.", "series": "Quadrupole couplings: oxygen vacancies in amorphous InGaZnO₄", "cell": {"name": "cell 1, site 77", "atoms_with_no_defect": "In24 Ga24 Zn24 O96", "side_Å": 12.93, "film's_density_g/cm³": 5.84}, "charge": "+2", "metals_about_the_vacant_site_in_the_perfect_film": "In2Zn2", "atoms_within_4_Å_of_the_defect_or_described_below,_by_their_numbers_in_this_cell,_xyz_in_Å": "the vacant site: 0.00 0.00 0.00; Zn 49: -0.46 -0.74 -2.03; O 95: 1.63 0.46 1.44; In 15: 1.50 1.66 -0.47; O 145: -2.00 -0.06 -1.21; In 8: 0.57 -1.32 1.88; O 130: -0.43 2.34 0.10; Zn 60: -2.10 1.44 0.08; O 135: -1.04 -2.45 1.12; O 144: 2.09 -2.21 0.52; O 101: 0.44 -2.39 -2.03; Zn 69: 3.30 -0.68 0.53; O 108: 3.27 0.68 -0.82; O 99: -1.01 -1.01 3.30; O 143: 0.17 0.02 -3.64; O 112: 1.13 2.55 -2.43; Zn 64: -3.26 -1.65 -0.98; Ga 31: -0.06 3.70 1.26; O 123: -3.37 1.49 1.51", "nuclei": [{"nucleus": "¹⁷O of atom 145", "is": "the most changed O within 4 Å", "neighbours_(and_how_many_O_each_metal_has)": "Zn at 1.88 Å (3 O), Zn at 1.98 Å (4 O), Zn at 2.05 Å (4 O), Zn at 2.12 Å (4 O)", "from_the_defect_Å": 2.34, "in_the_perfect_film": "Zn at 1.89 Å (3 O), Zn at 1.98 Å (4 O), Zn at 2.00 Å (4 O), Zn at 2.00 Å (4 O)", "moved_from_there_Å": 0.39, "in_the_perfect_film_in_r²SCAN": {"C_Q_MHz": -2.39, "η": 0.19}, "C_Q_MHz": {"r²SCAN": 2.02, "LAK": 1.84, "HSE06": 2.11}, "η": {"r²SCAN": 0.63, "LAK": 0.61, "HSE06": 0.69}}, {"nucleus": "⁶⁷Zn of atom 49", "is": "the most changed metal within 4 Å", "neighbours": "O at 1.88, 1.88 and 1.89 Å; nearest metal Zn at 3.07 Å", "from_the_defect_Å": 2.21, "in_the_perfect_film": "O at 1.92, 1.93, 1.97 and 2.00 Å; nearest metal Zn at 2.98 Å", "moved_from_there_Å": 0.26, "in_the_perfect_film_in_r²SCAN": {"C_Q_MHz": 29.9, "η": 0.28}, "C_Q_MHz": {"r²SCAN": 58.4, "LAK": 59.3, "HSE06": 59.0}, "η": {"r²SCAN": 0.18, "LAK": 0.18, "HSE06": 0.22}}], "other_atoms_within_4_Å": {"columns": "the atom (and its neighbours), its distance from the defect in Å, C_Q in MHz in the perfect film in r²SCAN, the same here in r²SCAN, LAK and HSE06, and η here in r²SCAN", "rows": ["O 95 (In3Zn) 2.23 -2.09 3.59 3.36 3.79 0.33", "In 15 (5 O, was 6 O) 2.29 266 -212 -210 -226 0.77", "In 8 (5 O, was 6 O) 2.37 -133 -161 -158 -173 0.68", "O 130 (InGaZn, was InGaZn2) 2.38 -3.56 5.35 4.95 5.57 0.29", "Zn 60 (4 O) 2.55 24.0 27.7 28.4 28.4 0.49", "O 135 (InGaZn) 2.89 4.85 -4.11 -3.84 4.29 0.99", "O 144 (In2Zn2) 3.09 -3.35 -2.92 -2.66 -3.11 0.76", "O 101 (In2Zn) 3.17 3.34 4.19 3.88 4.40 0.28", "Zn 69 (5 O, was 4 O) 3.41 -20.4 -24.6 -24.9 -25.7 0.86", "O 108 (InGaZn) 3.44 5.27 5.55 5.11 5.76 0.88", "O 99 (In2Ga) 3.59 4.11 4.47 4.06 4.76 0.67", "O 143 (GaZn2) 3.64 4.93 5.07 4.67 5.26 0.17", "O 112 (InGa2Zn) 3.70 -3.41 3.22 2.95 3.42 0.70", "Zn 64 (4 O, was 3 O) 3.78 50.4 23.1 23.6 23.6 0.39", "Ga 31 (4 O) 3.91 18.9 19.1 19.4 19.8 0.45", "O 123 (InZn3) 3.98 3.74 3.36 3.09 3.51 0.63"]}, "run_times": ["r²SCAN ground state, with core levels and field gradients, in VASP, 2 runs (167 to 168 atoms): 577 to 947 s each on 16 vCPUs (AMD EPYC).", "LAK ground state, with core levels and field gradients, in VASP (167 atoms): 691 s on 16 vCPUs (Intel Xeon).", "HSE06 ground state, with core levels and field gradients, in VASP (167 atoms): 3,188 s on 16 vCPUs (AMD EPYC)."]}